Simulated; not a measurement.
{"formula": "CuZnSe2", "space_group": "Pmn2_1", "property": "Bader charges", "method": {"name": "r²SCAN, with Bader's analysis of the density", "program": "our DFT code", "known_error": "In our tests on over 100 crystals, our DFT code's and VASP's mean charges of an element differed by 0.01 e in the median, and by about 0.3 e at most, in perchlorates, where our DFT code's match a calculation with all the electrons."}, "notes": ["Sites are numbered by element in the order of the structure's list, and are given only where an element's atoms differ by 0.05 e or more.", "A Bader charge is not an oxidation state: in a salt it's usually smaller, and in an alloy it also counts how the atoms share the space.", "Our own script averages the atoms' charges, and gives any maximum of the density on a bond between two like atoms of a non-metal or metalloid to those atoms.", "Electrons between the atoms, as in an electride, count as an atom's unless the density has a maximum there."], "caution": "The crystal's structure or ground state is in some doubt; see the notes after the results.", "values": {"mean_charges_e": {"Cu": 0.51, "Zn": 0.81, "Se": -0.66}, "charges_of_unlike_sites_e": {"Se1": -0.73, "Se2": -0.59}, "mean_basin_volumes_Å3": {"Cu": 14.4, "Zn": 14.5, "Se": 28.4}}, "structure": {"cell": {"a": 3.951, "b": 7.902, "c": 5.486}, "sites": [["Cu", "2a", 0, 0.1215, 0], ["Zn", "2a", 0, 0.6296, 0.0114], ["Se", "2a", 0, 0.3694, 0.2509], ["Se", "2a", 0, 0.8838, 0.2655]], "relaxed_in": "r²SCAN", "starting_structure": "a calculated one from the Alexandria database"}, "ground_state": {"method": "r²SCAN", "program": "our DFT code", "energy_above_hull_meV_per_atom": 47, "magnetic_order": "none"}, "notes_on_the_results": {"notes": ["The remaining notes are on the crystal's structure and ground state.", "Another structure of this formula, one from Alexandria in space group R3m, lies 6 meV per atom below the crystal."]}, "run_times": {"this_property": ["Our DFT code, r²SCAN single point with Bader charges (8 atoms, 500 k-points): 45 s on 4 vCPUs (Intel Xeon)."]}}